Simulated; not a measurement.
{"formula": "Pd9Si2", "space_group": "Pnma", "property": "Bader charges", "method": {"name": "r²SCAN, with Bader's analysis of the density", "program": "our DFT code", "known_error": "In our tests on over 100 crystals, our DFT code's and VASP's mean charges of an element differed by 0.01 e in the median, and by about 0.3 e at most, in perchlorates, where our DFT code's match a calculation with all the electrons."}, "notes": ["Sites are numbered by element in the order of the structure's list, and are given only where an element's atoms differ by 0.05 e or more.", "A Bader charge is not an oxidation state: in a salt it's usually smaller, and in an alloy it also counts how the atoms share the space.", "Our own script averages the atoms' charges, and gives any maximum of the density on a bond between two like atoms of a non-metal or metalloid to those atoms.", "Electrons between the atoms, as in an electride, count as an atom's unless the density has a maximum there."], "structure": {"cell": {"a": 9.073, "b": 7.464, "c": 9.455}, "sites": [["Pd", "4c", 0.0503, 0.25, 0.1641], ["Pd", "4c", 0.0591, 0.25, 0.4694], ["Pd", "4c", 0.3506, 0.25, 0.5679], ["Pd", "8d", 0.1016, 0.566, 0.3191], ["Pd", "8d", 0.1126, 0.0574, 0.9062], ["Pd", "8d", 0.1826, 0.5588, 0.6229], ["Si", "4c", 0.1294, 0.25, 0.7114], ["Si", "4c", 0.2733, 0.25, 0.3217]], "relaxed_in": "r²SCAN", "starting_structure": "a calculated one from the Materials Project"}, "values": {"mean_charges_e": {"Pd": -0.23, "Si": 1.06}, "charges_of_unlike_sites_e": {"Pd1": -0.18, "Pd2": -0.34, "Pd3": -0.3, "Pd4": -0.13, "Pd5": -0.28, "Pd6": -0.24, "Si1": 1.13, "Si2": 0.98}, "mean_basin_volumes_Å3": {"Pd": 15.7, "Si": 9.4}}, "ground_state": {"method": "r²SCAN", "program": "our DFT code", "energy_above_hull_meV_per_atom": 0, "magnetic_order": "none"}, "run_times": {"this_property": ["Our DFT code, r²SCAN single point with Bader charges (44 atoms, 160 k-points): 1.7 min on 16 vCPUs (AMD EPYC)."]}}